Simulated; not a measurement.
{"formula": "Na6BeO4", "space_group": "P6_3mc", "property": "electric field gradients and quadrupole couplings", "method": {"name": "r²SCAN", "program": "dft", "known_error": "In our tests on 74 crystals, 83 quadrupole couplings of various elements lay typically 10% from the measured ones, and within 25% four times in five, though small ones can be far off."}, "notes": ["The gradients are for atoms at rest. Vzz is the tensor's principal value of largest size. A coupling is the size of eQVzz/h, for the isotope's tabulated quadrupole moment Q (Stone, IAEA, INDC(NDS)-0833, 2021). A site's number counts its element's sites in the structure's order.", "The remaining notes are on the crystal's structure and ground state.", "The gap in r²SCAN is typically 20 to 30% too narrow, by our tests."], "values": {"sites": {"Na1": {"Vzz_1e21_V_per_m2": 1.64, "asymmetry": 0.4, "Vzz_axis": "at 72° to its shortest bond (to O)", "isotope": "23Na", "quadrupole_coupling_size_MHz": 4.14, "highest_NQR_line_MHz": 2.12}, "Na2": {"Vzz_1e21_V_per_m2": -1.54, "asymmetry": 0.02, "Vzz_axis": "at 38° to its shortest bond (to O)", "isotope": "23Na", "quadrupole_coupling_size_MHz": 3.88, "highest_NQR_line_MHz": 1.94}, "Be": {"Vzz_1e21_V_per_m2": -0.103, "asymmetry": 0.0, "isotope": "9Be", "quadrupole_coupling_size_MHz": 0.131, "highest_NQR_line_MHz": 0.066}, "O1": {"Vzz_1e21_V_per_m2": 1.89, "asymmetry": 0.0, "isotope": "17O", "quadrupole_coupling_size_MHz": 1.17, "highest_NQR_line_MHz": 0.351}, "O2": {"Vzz_1e21_V_per_m2": 3.22, "asymmetry": 0.17, "isotope": "17O", "quadrupole_coupling_size_MHz": 2.0, "highest_NQR_line_MHz": 0.595}}}, "structure": {"cell": {"a": 7.203, "c": 5.677}, "sites": [["Na", "6c", 0.1448, 0.8552, 0], ["Na", "6c", 0.4672, 0.5328, 0.3223], ["Be", "2b", "1/3", "2/3", 0.716], ["O", "2b", "1/3", "2/3", 0.0134], ["O", "6c", 0.2018, 0.7982, 0.6157]], "relaxed_in": "r²SCAN", "starting_structure": "a calculated one from the Materials Project"}, "ground_state": {"method": "r²SCAN", "program": "dft", "energy_above_hull_meV_per_atom": 26, "magnetic_order": "none"}, "run_times": {"this_property": ["r²SCAN single point with electric field gradients (22 atoms, 175 k-points): 24 s on 4 vCPUs (Intel Xeon)."]}}